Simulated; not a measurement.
{"formula": "C7H20Cl3CoN4O5", "space_group": "Pc", "property": "spin–orbit splittings at the band edges", "method": {"name": "r²SCAN with spin–orbit coupling", "program": "dft", "known_error": "In our tests on 11 semiconductors with no atom heavier than tellurium, r²SCAN's split-off energies were typically 5% under the measured ones (in Carrier and Wei, arXiv:cond-mat/0403409), while its gaps are usually too narrow, and its spin splittings have had only one test against measurement (Sakano et al., arXiv:1205.3005)."}, "notes": ["The bands, and so the gap, were made self-consistent with spin–orbit coupling, with no atom moved.", "Coordinates of k are in the reciprocal axes of the conventional cell.", "The remaining notes are on the crystal's structure and ground state.", "In a crystal of molecules, the gap in r²SCAN+rVV10 was typically 35 to 45% narrower than by G₀W₀ in our tests."], "values": {"r²SCAN_gap_without_the_coupling_eV": 2.45, "r²SCAN_gap_with_the_coupling_eV": 2.44, "valence_top_at": "near k = (0.5, 0.33, −0.33)", "conduction_bottom_at": "zone-boundary point k = (0.5, 0.5, 0)", "valence_spin_splitting_meV": 2, "conduction_spin_splitting_meV": 0, "conduction_spin_splitting_coefficient_α_eV_Å": "under 0.05"}, "structure": {"cell": {"a": 6.367, "b": 11.136, "c": 10.714, "beta": 113.43}, "sites": [["N", "2a", 0, 0.0987, 0], ["N", "2a", 0.1625, 0.2885, 0.9116], ["N", "2a", 0.3628, 0.1216, 0.2624], ["N", "2a", 0.5265, 0.3116, 0.1747], ["H", "2a", 0.0477, 0.0109, 0.0201], ["H", "2a", 0.0627, 0.4601, 0.9487], ["H", "2a", 0.1293, 0.4486, 0.8029], ["H", "2a", 0.2694, 0.254, 0.8701], ["H", "2a", 0.2623, 0.1432, 0.3135], ["H", "2a", 0.3544, 0.0307, 0.249], ["H", "2a", 0.389, 0.4816, 0.182], ["H", "2a", 0.4169, 0.4379, 0.4797], ["H", "2a", 0.5077, 0.3407, 0.3621], ["H", "2a", 0.6488, 0.1372, 0.4524], ["H", "2a", 0.644, 0.2769, 0.1414], ["H", "2a", 0.6732, 0.4828, 0.1942], ["H", "2a", 0.7207, 0.4091, 0.0001], ["H", "2a", 0.7132, 0.1099, 0.3078], ["H", "2a", 0.7289, 0.0887, 0.802], ["H", "2a", 0.792, 0.3242, 0.3728], ["H", "2a", 0.807, 0.3008, 0.8529], ["H", "2a", 0.8746, 0.1157, 0.0345], ["H", "2a", 0.8912, 0.2667, 0.7183], ["H", "2a", 1.0107, 0.0638, 0.8109], ["Co", "2a", 0.26, 0.2067, 0.0883], ["C", "2a", 0.1799, 0.4204, 0.9088], ["C", "2a", 0.4202, 0.4644, 0.9907], ["C", "2a", 0.5047, 0.4407, 0.142], ["C", "2a", 0.6017, 0.1584, 0.3452], ["C", "2a", 0.6167, 0.2911, 0.3236], ["C", "2a", 0.9073, 0.1172, 0.8504], ["C", "2a", 0.927, 0.2489, 0.8249], ["O", "2a", 0.1131, 0.1584, 0.4548], ["O", "2a", 0.1289, 0.3313, 0.5875], ["O", "2a", 0.2609, 0.1444, 0.6948], ["O", "2a", 0.4706, 0.2472, 0.5876], ["O", "2a", 0.5642, 0.4108, 0.9325], ["Cl", "2a", 0.0414, 0.3258, 0.1589], ["Cl", "2a", 0.2448, 0.2213, 0.5811], ["Cl", "2a", 0.4835, 0.0825, 0.0269]], "relaxed_in": "r²SCAN+rVV10", "starting_structure": "a measured one from the Crystallography Open Database"}, "ground_state": {"method": "r²SCAN+rVV10", "program": "dft", "energy_above_hull_meV_per_atom": 350, "magnetic_order": "none"}, "notes_on_the_results": {"notes": ["Without the coupling, neither edge is a threefold level that lies clear of the other bands, so no split-off energy is given.", "Spins at the valence edge: the band's two branches lie 1.9 meV apart. The edge lies 0.142 Å⁻¹ from the zone-boundary point k = (0.5, 0.5, −0.5), where time reversal makes them meet, and under 1 meV higher than the band there. At that point the level is fourfold, or nearly, so no one linear coefficient describes it.", "Spins at the conduction edge: the band's two branches lie within 1 meV of each other. Near the zone-boundary point k = (0.5, 0.5, 0) they have no splitting that is linear in k, or one with a coefficient under 0.05 eV Å."]}, "run_times": {"this_property": ["r²SCAN single point, 2 runs (80 atoms): 19 s (12 k-points) and 53 s (60 k-points) on 16 vCPUs (Intel Xeon).", "r²SCAN single point with band energies, 3 runs (80 atoms, 12 k-points): from 42 s (bands at 20 k-points) to 62 s (bands at 31 k-points) on 16 vCPUs (Intel Xeon), summing to 2.7 min.", "r²SCAN+SOC single point with band energies (80 atoms, 12 k-points, with a search for the band edges over many further k-points): 7.2 min on 16 vCPUs (Intel Xeon).", "Together these used 3.0 vCPU-hours."]}}